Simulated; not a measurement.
{"material": "amorphous Nb₀.₇B₀.₃O₂.₂ on GaN", "family": "amorphous insulators on GaN and silicon carbide", "design": {"channel": "GaN", "host": "Nb", "guest": "B", "share": 0.3, "nitrogen": 0}, "what": "one cell of amorphous Nb₀.₇B₀.₃O₂.₂", "formula": "Nb24B10O75", "method": "Quenched from the melt with the learned potential PET-MAD, which also gave the vibrations, and relaxed with its cell in r²SCAN (our DFT code). The gap with vibrations is from one snapshot, so its difference from the gap at rest is noisy. A gap is at Γ. It passes over one filled level for every 20 anions, and up to as many empty ones that are spread over fewer than ten atoms. Our DFT code is version 0.2.0, and VASP is version 6.6.1, in our patched build r10. PET-MAD gives forces in two ways, as the gradient of its energy and by a quicker direct prediction, which needn't agree with it. This cell was quenched with the gradient, and the glasses in the method's own check against measurements with the direct forces. The optical permittivity is from r²SCAN in VASP.", "check_against_measurements": {"summary": "Barriers for holes were compared with 18 photoemission values from three groups, mostly of simple oxides on GaN. A change of insulator within one group's values was 0.63 eV off, against 1.03 eV for predicting no change, but among the metal oxides alone it was hardly better than predicting no change. Barriers for electrons failed the same check (1.6 eV off, no better than no change), and oxynitrides, the interface's own dipole and the other properties are unchecked.", "properties": {"barrier for holes": {"bar": "missed, with an error in a change of 0.63 eV, where 0.5 was allowed and predicting no change gives 1.03", "least_change_taken_as_resolved": "0.65 eV"}}, "failed": {"barrier for electrons": "an error in a change of 1.63 eV, against a bar of 0.50 and 1.60 for predicting no change"}}, "known_limit": "Against 12 measured cases on GaN and SiC, ten of this method's conduction edges were within about 0.8 eV, as often high as low. MgO's was about 3 eV too low, and that of an oxide of Al and Ti 1.5 eV too high. So a change in the barrier for electrons between insulators was no better than predicting none.", "caveats": ["By our own rule, a cell is partly crystallised if its cations' strongest Bragg peak is over half a perfect crystal's. Glassy ones have 0.15 to 0.4 of it, and some lie between.", "The hybrid's gaps of these glasses can miss those of real films by about 2 eV either way. Silica's is 9.9 eV against a measured 8.9 (Afanas'ev and Stesmans, 2000), and MgO's barriers on GaN are 2.3 eV for holes and 0.1 for electrons, against a measured 1.2 and 2.8 (Supardan and colleagues, 2019)."], "quench_ps": 13.8, "partly_crystallised": false, "density_g_cm3": 3.267, "optical_permittivity_zz": 3.435, "gap_ev": {"r2scan": 3.497, "hse06": 4.519, "dielectric_dependent_pbe0": 5.66, "dielectric_dependent_pbe0_with_vibrations": 5.309}, "cations": {"B": {"anions_around": 3.0, "median_bond_angstrom": 1.368}, "Nb": {"anions_around": 5.25, "median_bond_angstrom": 1.93}}, "largest_force_left_ev_angstrom": 0.064, "structure_from_learned_potential": {"lattice_angstrom": [[12.179, 0.0, 0.0], [0.0, 12.179, 0.0], [0.0, 0.0, 12.179]], "sites_fractional": [["B", 0.8159, 0.5307, 0.8333], ["O", 0.8857, 0.2711, 0.5561], ["O", 0.0125, 0.82, 0.0914], ["B", 0.2295, 0.1316, 0.3567], ["O", 0.9422, 0.0878, 0.4458], ["O", 0.0357, 0.5363, 0.6377], ["O", 0.241, 0.2004, 0.449], ["O", 0.834, 0.9863, 0.0003], ["O", 0.732, 0.8266, 0.6046], ["O", 0.1633, 0.9754, 0.8923], ["O", 0.8442, 0.2597, 0.3332], ["O", 0.4464, 0.4084, 0.173], ["O", 0.3011, 0.3098, 0.592], ["O", 0.0442, 0.5455, 0.8323], ["O", 0.2015, 0.9073, 0.1863], ["B", 0.5422, 0.3503, 0.1702], ["O", 0.3388, 0.0899, 0.6198], ["O", 0.7378, 0.0693, 0.3552], ["B", 0.7614, 0.5585, 0.5291], ["Nb", 0.1892, 0.1496, 0.6219], ["O", 0.6173, 0.3646, 0.2518], ["B", 0.5934, 0.1695, 0.1064], ["Nb", 0.0426, 0.9197, 0.7954], ["O", 0.604, 0.9125, 0.4212], ["O", 0.2557, 0.7653, 0.521], ["O", 0.4606, 0.2431, 0.7311], ["O", 0.6822, 0.5624, 0.6092], ["O", 0.5927, 0.1209, 0.2052], ["Nb", 0.865, 0.8867, 0.1025], ["Nb", 0.3513, 0.4519, 0.2887], ["O", 0.6091, 0.7189, 0.9352], ["O", 0.5569, 0.274, 0.0895], ["O", 0.156, 0.8261, 0.7221], ["Nb", 0.7454, 0.3728, 0.3384], ["Nb", 0.5685, 0.5514, 0.7136], ["O", 0.3852, 0.042, 0.8323], ["Nb", 0.5587, 0.8212, 0.8289], ["O", 0.0316, 0.7227, 0.5281], ["O", 0.4929, 0.9313, 0.225], ["O", 0.1916, 0.1824, 0.766], ["Nb", 0.3935, 0.377, 0.7269], ["B", 0.3049, 0.2912, 0.4827], ["O", 0.1834, 0.6998, 0.2448], ["O", 0.6161, 0.1079, 0.7867], ["B", 0.9903, 0.3075, 0.5391], ["Nb", 0.3433, 0.9604, 0.2294], ["Nb", 0.1611, 0.2809, 0.8965], ["Nb", 0.0349, 0.5338, 0.991], ["O", 0.1716, 0.5803, 0.4386], ["Nb", 0.7958, 0.1728, 0.4703], ["O", 0.5026, 0.4499, 0.8164], ["O", 0.5441, 0.0816, 0.5651], ["Nb", 0.0107, 0.9977, 0.3527], ["Nb", 0.4673, 0.0863, 0.7022], ["Nb", 0.1317, 0.8391, 0.5712], ["O", 0.4334, 0.8557, 0.8959], ["Nb", 0.2696, 0.7025, 0.3719], ["O", 0.9666, 0.8324, 0.8758], ["O", 0.6789, 0.9153, 0.8636], ["O", 0.6579, 0.5514, 0.0942], ["O", 0.1354, 0.0086, 0.6059], ["O", 0.8047, 0.7441, 0.0647], ["O", 0.1389, 0.636, 0.0244], ["O", 0.6817, 0.2716, 0.4581], ["O", 0.8751, 0.51, 0.7423], ["O", 0.3249, 0.0905, 0.3131], ["O", 0.2721, 0.3807, 0.8173], ["O", 0.3361, 0.8353, 0.331], ["O", 0.8482, 0.6315, 0.5262], ["O", 0.0094, 0.3998, 0.4766], ["O", 0.5264, 0.694, 0.733], ["Nb", 0.6385, 0.9564, 0.5633], ["O", 0.7045, 0.5501, 0.8337], ["O", 0.8611, 0.5466, 0.9379], ["O", 0.9718, 0.0607, 0.794], ["O", 0.455, 0.4898, 0.6255], ["O", 0.8851, 0.8695, 0.4223], ["O", 0.1069, 0.4024, 0.9923], ["O", 0.0738, 0.2489, 0.5841], ["O", 0.38, 0.5998, 0.3421], ["O", 0.3603, 0.3511, 0.4079], ["O", 0.2235, 0.446, 0.2331], ["O", 0.8321, 0.464, 0.2446], ["O", 0.7291, 0.9024, 0.1924], ["O", 0.2612, 0.8146, 0.0029], ["O", 0.937, 0.9712, 0.2198], ["O", 0.7519, 0.4825, 0.4498], ["B", 0.9385, 0.1547, 0.8445], ["Nb", 0.8744, 0.7967, 0.548], ["O", 0.9688, 0.5417, 0.1344], ["O", 0.1299, 0.1014, 0.3218], ["O", 0.5379, 0.9208, 0.6924], ["O", 0.2273, 0.2, 0.9897], ["Nb", 0.7216, 0.6302, 0.9974], ["O", 0.6327, 0.1127, 0.0167], ["Nb", 0.7107, 0.0674, 0.8942], ["Nb", 0.308, 0.9573, 0.939], ["Nb", 0.1555, 0.7762, 0.1072], ["B", 0.9885, 0.5309, 0.7367], ["O", 0.9651, 0.8792, 0.6444], ["O", 0.1066, 0.898, 0.4185], ["O", 0.8274, 0.1663, 0.8646], ["O", 0.9703, 0.5704, 0.3304], ["B", 0.9246, 0.5263, 0.2368], ["O", 0.3498, 0.0125, 0.0744], ["O", 0.0092, 0.2343, 0.8765], ["Nb", 0.0282, 0.5566, 0.4776], ["Nb", 0.6388, 0.9854, 0.2782], ["O", 0.7565, 0.0532, 0.5735]]}, "structure_after_r2scan": {"lattice_angstrom": [[12.392, -0.433, -0.111], [-0.433, 12.204, 0.05], [-0.111, 0.05, 11.908]], "sites_fractional": [["B", 0.8128, 0.5468, 0.8214], ["O", 0.9066, 0.2686, 0.5841], ["O", 0.9894, 0.8322, 0.1061], ["B", 0.2186, 0.145, 0.3486], ["O", 0.9351, 0.0813, 0.4623], ["O", 0.032, 0.5511, 0.6315], ["O", 0.2464, 0.2048, 0.446], ["O", 0.8251, 0.9765, 0.9918], ["O", 0.7407, 0.8287, 0.5705], ["O", 0.1796, 0.9724, 0.8633], ["O", 0.8305, 0.2376, 0.3601], ["O", 0.4548, 0.404, 0.1734], ["O", 0.3087, 0.3089, 0.5963], ["O", 0.0334, 0.512, 0.8264], ["O", 0.1872, 0.9201, 0.1784], ["B", 0.5461, 0.3492, 0.1945], ["O", 0.3474, 0.0965, 0.6216], ["O", 0.7166, 0.0434, 0.4187], ["B", 0.7685, 0.5526, 0.5263], ["Nb", 0.2025, 0.1519, 0.6304], ["O", 0.5969, 0.3605, 0.2971], ["B", 0.6304, 0.1855, 0.1304], ["Nb", 0.0467, 0.9172, 0.7767], ["O", 0.5779, 0.8939, 0.4181], ["O", 0.2598, 0.7813, 0.4981], ["O", 0.4671, 0.2456, 0.7353], ["O", 0.679, 0.572, 0.5867], ["O", 0.6477, 0.1396, 0.2326], ["Nb", 0.8471, 0.8945, 0.1122], ["Nb", 0.3608, 0.4574, 0.2814], ["O", 0.6046, 0.7164, 0.9254], ["O", 0.5787, 0.2795, 0.1145], ["O", 0.1513, 0.8173, 0.704], ["Nb", 0.7354, 0.3454, 0.3694], ["Nb", 0.5727, 0.561, 0.6991], ["O", 0.4086, 0.0152, 0.8221], ["Nb", 0.5433, 0.8212, 0.8288], ["O", 0.0356, 0.7271, 0.4978], ["O", 0.4884, 0.9813, 0.2285], ["O", 0.2046, 0.1856, 0.7764], ["Nb", 0.403, 0.3766, 0.7331], ["B", 0.3095, 0.2972, 0.4832], ["O", 0.1683, 0.7064, 0.2381], ["O", 0.6195, 0.1231, 0.7949], ["B", 0.0088, 0.3055, 0.551], ["Nb", 0.3308, 0.9736, 0.2145], ["Nb", 0.1697, 0.2868, 0.9082], ["Nb", 0.0174, 0.5148, 0.9897], ["O", 0.1724, 0.5853, 0.4295], ["Nb", 0.8055, 0.1637, 0.515], ["O", 0.5162, 0.4594, 0.8136], ["O", 0.5494, 0.0755, 0.5613], ["Nb", 0.0005, 0.0139, 0.3512], ["Nb", 0.4808, 0.0914, 0.6975], ["Nb", 0.1368, 0.8435, 0.5518], ["O", 0.4058, 0.814, 0.881], ["Nb", 0.2702, 0.7049, 0.3566], ["O", 0.9811, 0.8269, 0.8681], ["O", 0.6363, 0.9319, 0.8967], ["O", 0.654, 0.5431, 0.0831], ["O", 0.1431, 0.0082, 0.6116], ["O", 0.7909, 0.7457, 0.0746], ["O", 0.0894, 0.6431, 0.0258], ["O", 0.691, 0.2554, 0.5047], ["O", 0.8678, 0.5274, 0.7277], ["O", 0.302, 0.1002, 0.2955], ["O", 0.2876, 0.383, 0.8278], ["O", 0.3367, 0.8388, 0.2986], ["O", 0.8509, 0.6321, 0.5082], ["O", 0.0239, 0.3977, 0.4843], ["O", 0.5323, 0.6999, 0.7155], ["Nb", 0.6451, 0.9524, 0.5531], ["O", 0.7062, 0.5694, 0.8174], ["O", 0.8554, 0.5561, 0.9299], ["O", 0.9823, 0.0543, 0.793], ["O", 0.4556, 0.4882, 0.6195], ["O", 0.8923, 0.8666, 0.3906], ["O", 0.1144, 0.4078, 0.9978], ["O", 0.0905, 0.2456, 0.5871], ["O", 0.3793, 0.6107, 0.327], ["O", 0.3628, 0.3656, 0.4107], ["O", 0.2347, 0.4426, 0.2231], ["O", 0.8129, 0.4335, 0.2582], ["O", 0.7145, 0.9083, 0.2019], ["O", 0.2332, 0.8102, 0.9993], ["O", 0.9229, 0.0011, 0.2141], ["O", 0.7778, 0.4548, 0.4779], ["B", 0.9499, 0.1457, 0.844], ["Nb", 0.8778, 0.7946, 0.5213], ["O", 0.9465, 0.4908, 0.1295], ["O", 0.1145, 0.1271, 0.3178], ["O", 0.5559, 0.9154, 0.6889], ["O", 0.228, 0.2125, 0.0109], ["Nb", 0.7159, 0.6328, 0.9905], ["O", 0.6664, 0.1367, 0.0353], ["Nb", 0.7108, 0.0764, 0.9031], ["Nb", 0.3107, 0.9343, 0.9188], ["Nb", 0.127, 0.7844, 0.1055], ["B", 0.981, 0.5298, 0.7285], ["O", 0.9669, 0.8746, 0.6258], ["O", 0.1043, 0.9237, 0.4103], ["O", 0.8404, 0.1548, 0.8582], ["O", 0.9656, 0.5469, 0.3208], ["B", 0.9079, 0.4903, 0.2363], ["O", 0.3515, 0.9998, 0.0558], ["O", 0.0216, 0.227, 0.8811], ["Nb", 0.0298, 0.555, 0.4682], ["Nb", 0.6291, 0.987, 0.2914], ["O", 0.7603, 0.0509, 0.6208]]}, "run_times": ["r²SCAN and HSE06 on the channel's crystal in our DFT code (4 atoms): 11 s on 16 vCPUs (Intel Xeon).", "melt and quench of the insulator on the channel with PET-MAD, 10 runs (286 atoms): 765 to 1,437 s each on 16 vCPUs (AMD EPYC, Intel Xeon).", "r²SCAN relaxation of the stack in our DFT code, 10 runs (376 atoms): 682 to 1,207 s each on 16 vCPUs (Intel Xeon).", "melt, quench and vibrations of the glass with PET-MAD, on its energy's gradient, 6 runs (109 atoms): 3,939 to 4,280 s each on 4 vCPUs (AMD EPYC).", "r²SCAN relaxation of the glass in our DFT code, 6 runs (109 atoms): 266 to 887 s each on 16 vCPUs (AMD EPYC, Intel Xeon).", "levels of the glass in our DFT code, once with HSE06 and twice with dielectric-dependent PBE0, 6 runs (109 atoms): 284 to 439 s each on 16 vCPUs (AMD EPYC)."]}